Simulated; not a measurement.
{"formula": "KH2PO4", "space_group": "Fdd2", "property": "second-order optical susceptibility", "method": {"name": "r²SCAN perturbation theory to third order, for the electrons at low frequency with the ions held", "program": "The DFT code, with our own scripts for the figures over directions", "known_error": "In our tests on 17 crystals with gaps over 1.5 eV in r²SCAN, a main entry was typically 15% from the one measured with infrared light and at worst 3 times it, in NaNO₂, and small entries were far rougher."}, "notes": ["The response has local fields but no excitons, and keeps r²SCAN's own gap, which is about 6.3 eV on its k-mesh, though a mesh can miss the band edges.", "d is half of χ⁽²⁾, in Voigt's notation with x, y and z along a, b and c. Symmetry, and Kleinman's at low frequency, gives the entries that aren't listed, and all change sign in the inverted crystal.", "A powder's d is Kurtz and Perry's root mean square over orientations, which ignores phase matching. The largest d is a size, without its sign.", "Miller's ratio is the powder's d over the cube of the mean linear susceptibility.", "The groups that contain hydrogen are held in one orientation here. In a real crystal such groups often turn or are disordered, which can average their share of the effect away.", "The remaining notes are on the crystal's structure and ground state.", "The gap in r²SCAN is typically 20 to 30% too narrow, by our tests."], "values": {"powder_d_pm_per_V": 0.35, "largest_d_with_pump_and_harmonic_polarised_alike_pm_per_V": 0.57, "light_polarised_for_that_d": "at θ = 55° from z and φ = 90° from x", "d_pm_per_V": {"d32": 0.49, "d31": -0.29, "d33": 0.02}, "refractive_indices_for_light_polarised": {"along a": 1.517, "along b": 1.503, "along c": 1.472}, "miller_ratio_pm_per_V": 0.181}, "measured": ["Measured on KH2PO4 (tetragonal, I-42d): refractive index 1.512 (at 546 nm, in the basal plane, 298 K).", "Measured on KH2PO4 (I-42d): refractive index 1.4684 (single crystal, at 632.8 nm, along c).", "Measured on KH2PO4 (tetragonal, I-42d): refractive index 1.51 (at 589 nm, in the basal plane, 298 K).", "Measured on KH2PO4 (I-42d): refractive index 1.49 (single crystal, at 347 nm, along c, 293 K).", "Measured on KH2PO4 (I-42d): refractive index 1.49 (single crystal, at 1060 nm, in the basal plane, 293 K).", "Measured on KH2PO4 (I-42d): refractive index 1.4668 (single crystal, at 632.816 nm, along c, 298 K, relative to air)."], "structure": {"cell": {"a": 10.597, "b": 10.522, "c": 6.948}, "sites": [["K", "8a", 0, 0, 0], ["H", "16b", 0.0351, 0.184, 0.6171], ["P", "8a", 0, 0, 0.4805], ["O", "16b", 0.034, 0.3851, 0.1184], ["O", "16b", 0.1161, 0.0343, 0.3652]], "relaxed_in": "r²SCAN", "starting_structure": "a measured one from the Crystallography Open Database"}, "ground_state": {"method": "r²SCAN", "program": "dft", "energy_above_hull_meV_per_atom": 0, "magnetic_order": "none"}, "run_times": {"this_property": ["r²SCAN DFPT Raman tensors and χ⁽²⁾ with their ground state (16 atoms, 3×3×3 k-mesh, further k-points of its own for the field's response): 12 s on 16 vCPUs (AMD EPYC)."]}}